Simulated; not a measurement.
{"formula": "CoPtIrO6", "space_group": "P-31c", "property": "band gap", "method": {"name": "HSE06, without phonons or spin–orbit coupling", "program": "dft", "known_error": "In our tests on 44 magnetic insulators of 3d metals, HSE06 missed the measured gap, mostly an edge of absorption, by 0.7 eV on average, and was usually too wide."}, "notes": ["The least direct gap is taken within one spin.", "HSE06's band edges were sought on its k-mesh, at points where the ground state's bands lie at or near their edges, and where its own levels pointed to a narrower gap. So a place that symmetry doesn't fix is usually taken from those bands, and is only rough.", "HSE06 with spin–orbit coupling isn't set up here for magnets.", "Spin–orbit coupling, which is left out, may change this gap.", "An atomic sphere holds only a third to three quarters of a 4d or 5d ion's spin.", "Coordinates of k are in the reciprocal axes of the conventional cell.", "The remaining notes are on the crystal's structure and ground state.", "The magnetic orders were compared without spin–orbit coupling, which is strong on Ir, and can change which is lowest.", "r²SCAN+U can choose the wrong magnetic order, or give one to a crystal that really has none."], "caution": "Some of these results are doubtful; see the notes after them.", "values": {"band_gap_eV": 0.46, "gap_type": "indirect", "valence_top_at": "near k = (0.5, −0.25, 0.42)", "conduction_bottom_at": "near k = (0.33, 0.33, 0.26)", "least_direct_gap_eV": 0.55, "least_direct_gap_at": "near k = (0.62, −0.3, 0.43)", "band_gap_with_spin_orbit_eV": null, "sizes_of_the_largest_moments_within_atomic_spheres_μB": {"Co": 2.58, "Ir": 1.08, "O": 0.17}}, "structure": {"cell": {"a": 5.111, "c": 8.663}, "sites": [["Co", "2b", 0, 0, 0], ["Pt", "2c", "1/3", "2/3", 0.25], ["Ir", "2d", "2/3", "1/3", 0.25], ["O", "12i", 0.008, 0.3535, 0.6286]], "relaxed_in": "r²SCAN+U (U = 2.3 eV on Co)", "starting_structure": "a calculated one from the Alexandria database"}, "ground_state": {"method": "r²SCAN+U", "program": "dft", "energy_above_hull_meV_per_atom": 97, "band_gap_eV": 0.0, "band_gap_with_spin_orbit_eV": 0.0, "magnetic_order": "ferrimagnetic"}, "notes_on_the_results": {"notes": ["Both edges belong to the spin of the positive moments.", "HSE06 can hold up moments and open a false gap in a compound of a 4d or 5d metal that is really a metal, as many ruthenates and molybdates are.", "The remaining notes are on the crystal's structure and ground state.", "The Co and Ir ions lie on a symmetry axis and, by a rough count from the net moment, may have their d level partly filled, and no run started from a Jahn–Teller distortion that alternates from ion to ion. So r²SCAN+U could have missed a gap that needs such a distortion, or an order of the orbitals or charges.", "The crystal comes out as a metal with its U, which suits insulators: a U favours moments, and an order of charges or orbitals that would open a gap can be missed.", "Spin–orbit coupling takes the ground state's density of states at the Fermi level from 0.15 to 0.21 per eV per atom."]}, "run_times": {"this_property": ["HSE06 single point with band energies, 5 runs (18 atoms, 81 k-points, spin-polarised): from 88 s (bands at 6 k-points) to 1.9 min (bands at 15 k-points) on 16 vCPUs (AMD EPYC), summing to 8.4 min.", "PBEsol+U single point, 4 runs (18 atoms, 18 k-points, spin-polarised): 8 to 16 s each on 4 vCPUs (AMD EPYC), summing to 43 s.", "PBEsol+U search for the lowest filling of the orbitals (18 atoms, 18 k-points, spin-polarised, light settings): 43 s on 4 vCPUs (AMD EPYC).", "Together these used 2.3 vCPU-hours."]}}